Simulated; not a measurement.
{"formula": "LaFeCoC2", "space_group": "I-4m2", "property": "Mössbauer parameters", "of": {"nucleus": "57Fe"}, "method": {"name": "r²SCAN", "program": "dft", "known_error": "In our tests its isomer shifts missed 37 measured ones by 0.07 mm/s on average, and its splittings were typically a quarter off, but far more in FeSi, FeP and FeSe and where d orbitals are nearly degenerate."}, "notes": ["The parameters are for atoms at rest. Velocities are for the γ ray of 14.41 keV. The splitting has the sign of eQVzz, for the excited level's tabulated quadrupole moment Q of +160 mb (Stone, IAEA, INDC(NDS)-0833, 2021).", "The isomer shift is against α-iron, at room temperature, from the density at the nucleus by a straight line that is fitted to the measured shifts of 37 sites.", "The remaining notes are on the crystal's structure and ground state.", "r²SCAN puts the magnetic metals Cr, Fe and Co too low in energy beside many of their compounds, so one that has been made can seem unstable, most of all where that element is among its competing phases."], "values": {"sites": {"Fe": {"isomer_shift_mm_per_s": -0.08, "quadrupole_splitting_mm_per_s": 0.23, "Vzz_1e21_V_per_m2": 1.36, "asymmetry": 0, "Vzz_axis": "along c"}}}, "structure": {"cell": {"a": 3.4, "c": 10.524}, "sites": [["La", "2a", 0, 0, 0], ["Fe", "2c", 0, 0.5, 0.25], ["Co", "2d", 0, 0.5, 0.75], ["C", "4e", 0, 0, 0.3362]], "relaxed_in": "r²SCAN", "starting_structure": "a calculated one from the Alexandria database"}, "ground_state": {"method": "r²SCAN", "program": "dft", "energy_above_hull_meV_per_atom": 151, "magnetic_order": "none"}, "notes_on_the_results": {"notes": ["By Löwdin's projections, Fe's d orbitals hold 6.86 electrons, and dxy + dx²−y² − (dxz + dyz)/2 − dz² is −0.27, with z along the axis of Vzz. These counts move charge from anions to cations, so they compare only between sites with like neighbours, and to about 0.03 electron. A positive imbalance makes Vzz more positive, but uneven p orbitals, which aren't counted, often outweigh it."]}, "run_times": {"this_property": ["r²SCAN single point with electric field gradients, 2 runs (5 atoms): 26 s (3,087 k-points) and 41 s (6,561 k-points) on 4 vCPUs (AMD EPYC).", "r²SCAN single point (5 atoms, 1,600 k-points): 16 s on 4 vCPUs (AMD EPYC).", "Together these used 5.5 vCPU-minutes."]}}